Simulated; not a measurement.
{"formula": "Sr2Ca2In2N", "space_group": "I4_1/amd", "property": "electric field gradients and quadrupole couplings", "method": {"name": "r²SCAN", "program": "dft", "known_error": "In our tests on 74 crystals, 83 quadrupole couplings of various elements lay typically 10% from the measured ones, and within 25% four times in five, though small ones can be far off."}, "notes": ["The gradients are for atoms at rest. Vzz is the tensor's principal value of largest size. A coupling is the size of eQVzz/h, for the isotope's tabulated quadrupole moment Q (Stone, IAEA, INDC(NDS)-0833, 2021).", "Spin–orbit coupling is left out, which can move the gradients at and beside In. In our tests it moved some heavy elements' by next to nothing, and Bi's in Bi₂Se₃ by over half."], "caution": "Some of these results are doubtful; see the notes after them.", "structure": {"origin_choice": 2, "cell": {"a": 4.977, "c": 31.028}, "sites": [["Sr", "8e", 0, 0.25, 0.7938], ["Ca", "8e", 0, 0.25, 0.1227], ["In", "8e", 0, 0.25, 0.2851], ["N", "4a", 0, 0.75, 0.125]], "relaxed_in": "r²SCAN", "starting_structure": "a calculated one from the Open Quantum Materials Database"}, "values": {"sites": {"Sr": {"Vzz_1e21_V_per_m2": -6.69, "asymmetry": 0.03, "isotope": "87Sr", "quadrupole_coupling_size_MHz": 49.3, "highest_NQR_line_MHz": 8.22}, "Ca": {"Vzz_1e21_V_per_m2": -8.51, "asymmetry": 0.04, "isotope": "43Ca", "quadrupole_coupling_size_MHz": 8.39, "highest_NQR_line_MHz": 1.8}, "In": {"Vzz_1e21_V_per_m2": -7.15, "asymmetry": 0.23, "Vzz_axis": "at right angles to c", "isotope": "115In", "quadrupole_coupling_size_MHz": 133, "highest_NQR_line_MHz": 22.1}, "N": {"Vzz_1e21_V_per_m2": -1.5, "asymmetry": 0.0, "isotope": "14N", "quadrupole_coupling_size_MHz": 0.741, "highest_NQR_line_MHz": 0.556}}}, "ground_state": {"method": "r²SCAN", "program": "dft", "energy_above_hull_meV_per_atom": 25, "magnetic_order": "none"}, "notes_on_the_results": {"notes": ["By Löwdin's projections, In's p orbital along the axis of Vzz holds 0.90 electrons, and the two across it 0.75 each on average. These counts move charge from anions to cations, so they compare only between sites with like neighbours, and to about 0.03 electron. In our tests an imbalance of under 0.2 electron followed the gradient poorly.", "At Sr, Ca and N, a coarser mesh of k-points may change the gradient by up to a quarter, or by 0.04 × 10²¹ V/m² where it is small."]}, "run_times": {"this_property": ["r²SCAN single point with electric field gradients (14 atoms, 484 k-points): 17 s on 16 vCPUs (Intel Xeon).", "r²SCAN single point with electric field gradients (14 atoms, 256 k-points): 53 s on 4 vCPUs (Intel Xeon).", "r²SCAN single point (14 atoms, 256 k-points): 69 s on 4 vCPUs (Intel Xeon).", "Together these used 13 vCPU-minutes."]}}